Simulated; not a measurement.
{"property": "binding of a point defect to a dislocation", "host": "GaAs", "host_structure": "zinc-blende", "dislocation": "90° Shockley partial", "burgers_vector": "1/6⟨112⟩, 2.31 Å long", "line": "⟨110⟩", "glide_plane": "{111}", "core": "As core", "form": "glide set, with the double-period reconstruction", "defect": "P in place of As", "series": ["Substitutes for As, and its vacancy, at the 90° Shockley partial (As core; double period) in GaAs, by defect", "P in place of As at the dislocations of GaAs, by dislocation"], "definition": "The defect's energy in the perfect crystal less that at its best place found at the core, each over the same cell without it, so that a positive value means attraction. The defect is defined by the atoms added and removed, and may take any shape. The main value has the Fermi level at the middle of each method's own gap, and on each side the charge that HSE06 makes stable there, among those found. The cores' own bands keep their filling.", "cell": "A periodic cell of 576 atoms, 16.0 Å long along the line, has two straight dislocations of opposite sign, joined by a ribbon of intrinsic stacking fault. Each lies 20 Å from the nearest other, and the cell was strained to cancel its mean stress, except along the line. The two cores are chemically unlike, and can carry opposite charges, which shifts each one's electrostatic potential. One dislocation takes the defect.", "method": "Plane-wave PAW DFT in our DFT code, at 0 K, with no vibrations or spin–orbit coupling. Every run has a cutoff of 330 eV (the middle of its fade, and below the program's default for many elements), with our DFT code's larger frozen core for As, and Gaussian smearing of 0.01 eV. r²SCAN relaxed the structures, at its own lattice. The values in HSE06 and a dielectric-dependent r²SCAN hybrid (8.6% exact exchange, which is 1/ε∞ in r²SCAN) are single points on those. Each supercell's energy follows our DFT code's search for lower electronic states, magnetic ones included. The reference is a perfect supercell of 576 atoms with the same length along the line. Forces are under 0.02 eV/Å, at the k-point (¼, ¼, ¼). Charged cells have Kumagai and Oba's correction, with r²SCAN's static permittivity (a mean of 13.7), and the two cells are aligned by the potential at the atoms farthest from the cores. A charge counts only where our own test finds its carriers bound to the defect, and not spread through the cell or along a core. A carrier that only a hybrid's own relaxation would trap is missed.", "search": "At the core the learned potential PET-MAD made 64 relaxations, from unlike sites and from random leaps. At each charge of the main search another learned potential relaxed 44 starts. DFT relaxed 26 structures: the lowest of those and some sites picked for their strain or bonding, and at other charges its own lowest and some with a bond opened. The perfect crystal was searched likewise, with 3 in DFT.", "known_errors": "This kind of calculation missed its small check against measurements. In Si, r²SCAN binds neutral O 44% and neutral B 90% more strongly than measured, and neutral Au 53% more weakly, though measurements average over sites. A weaker check of sites, mostly against images of nitride alloys, passed with 9 of 10: in eight cases in GaN, AlN and diamond (four from one experiment) r²SCAN puts the solute on the observed side of the core, as its size alone would, and in GaN it picks the dislocation that gathers more Al, but not the one that gathers more Mg. Binding energies in other hosts, and the charge levels, are unchecked. In 15 repeats, a cell with 1.8 times the atoms changed r²SCAN's binding by 0.025 eV (3%) on average, and by up to 0.08 eV (20%) for a charged dopant in GaAs. In 5, a longer line changed it by 0.016 eV (1%) on average. In 29 random cases, two searches from different seeds, one twice as wide and neither with exchanges of atoms, gave main values within 0.05 eV in 25. For a vacancy and an interstitial in SiC they differed by 0.6 and 0.7 eV (19 and 66%). In 6 cases the energy at some charge differed by over 0.1 eV, so the other charges and the levels are less sure. On 67 bindings in 14 semiconductors, r²SCAN in VASP differed by 0.024 eV (2%) on average, and at most by 0.18 eV (43%), for Cu in InP. That leaves out five in which VASP ended in another spin state, and those in which it gave no value. In 58 tests of r²SCAN, PBEsol and RPBE on small cells, these settings gave forces within 0.5% of those at 600 eV with the default cores.", "charge": {"at_the_core": 0, "in_the_perfect_crystal": 0}, "binding_energy_eV": {"r²SCAN": 0.15, "HSE06": 0.15, "dielectric-dependent r²SCAN hybrid": 0.16}, "agreement": "All find attraction. They span 0.01 eV, or 7% of their mean size.", "by_charge": {"+2": {"r²SCAN at the core": "leaves holes in a band", "r²SCAN in the perfect crystal": "leaves holes in a band"}, "0": {"r²SCAN at the core": "4 Ga at 2.32–2.36 Å, 0.0 μB", "r²SCAN in the perfect crystal": "4 Ga at 2.39 Å, 0.0 μB", "binding_eV": {"r²SCAN": 0.15, "HSE06": 0.15}}, "−1": {"r²SCAN at the core": "4 Ga at 2.32–2.37 Å, 1.0 μB, but not stable while the clean core is neutral, so the core itself may hold these carriers", "r²SCAN in the perfect crystal": "not calculated"}, "−2": {"r²SCAN at the core": "4 Ga at 2.35–2.37 Å, 0.0 μB, but not stable while the clean core is neutral, so the core itself may hold these carriers", "r²SCAN in the perfect crystal": "leaves electrons in a band"}, "−3": {"r²SCAN at the core": "4 Ga at 2.36–2.37 Å, 1.0 μB, but not stable while the clean core is neutral, so the core itself may hold these carriers", "r²SCAN in the perfect crystal": "not calculated"}}, "charge_levels": {"about": "Transitions between the charges that count, in eV above the perfect crystal's valence edge, so with no shallow, hydrogen-like ones. HSE06 has only the charges that r²SCAN makes stable, or nearly so, in or near its gap, at the core or in the crystal. The core's are given only within the window in which the clean core stays neutral, as judged by the clean array's bands and by opening a bond to trap two carriers. Here it's narrowed by a deeper trap, which separate runs found by relaxing a guest's charged form without the guest.", "r²SCAN": {"crystal's_gap": 0.96, "in_the_perfect_crystal": "none found", "window": [0.2, 0.51], "at_the_core": "none found", "binding_eV_with_the_Fermi_level_at_the_window's_ends": [0.15, 0.15]}, "HSE06": {"crystal's_gap": 1.36, "in_the_perfect_crystal": "none found", "window": [0.25, 0.78], "at_the_core": "none found", "binding_eV_with_the_Fermi_level_at_the_window's_ends": [0.15, 0.15]}}, "by_place": {"about": "r²SCAN's binding at each unlike place that it relaxed, with the charge 0 there and in the perfect crystal.", "columns": ["x from the core's middle (Å)", "y", "the clean site's volume (% over the crystal's)", "nearest atoms", "binding (eV)"], "rows": [[-2.1, -3.8, -6.0, "4 Ga at 2.32–2.36 Å", 0.15], [1.3, -3.8, -5.2, "4 Ga at 2.33–2.37 Å", 0.11], [1.3, -3.8, -4.6, "4 Ga at 2.34–2.41 Å", 0.09], [-9.1, 9.5, 0.2, "4 Ga at 2.39 Å", 0.0, "between the dislocations"], [0.9, -0.6, 1.9, "3 Ga + 1 As at 2.37–2.45 Å", -0.1], [0.3, 2.9, 6.9, "4 Ga at 2.42–2.48 Å", -0.13], [-2.0, -3.7, -6.0, "4 Ga at 2.34–2.39 Å", -0.37]]}, "structures_in_r²SCAN": {"about": "Of the main states. Atoms are given in Å from the guest, with z along the line, and at the core y normal to {111}. The crystal's nearest neighbours are 2.45 Å apart. A Löwdin charge depends on its basis, and suits only a comparison of the two places.", "clean_core": {"period_ang": 8.02, "in_8.02_ang_of_line": {"rings_of_3_4_5_or_7_atoms": {"5": 4, "7": 8}, "atoms_without_their_four_usual_neighbours": {"As bonded to 1 As and 3 Ga": 4}}, "shortest_and_longest_bonds_ang": {"Ga–As": [2.39, 2.58], "As–As": [2.51, 2.51]}, "least_and_greatest_bond_angle_deg": [94, 133]}, "at_the_core": {"ang_from_the_core's_middle": 4.4, "side": "the extra half-plane's (compressed)", "clean_site's_Voronoi_volume_percent_over_the_crystal's": -6.0, "clean_site's_neighbours": {"Ga": 4}, "electron's_potential_energy_at_the_clean_site_over_the_far_atoms'_eV": -0.07, "nearest_atoms": "4 Ga at 2.32–2.36 Å", "ang_off_its_site": 0.02, "host_atoms_that_moved_over_0.3_bonds": 0, "Lowdin_charge_e": -0.07, "moment_added_to_the_cell_muB": 0.0, "atoms": ["P 0.00 0.00 0.00", "Ga 2.15 0.84 0.23", "Ga -1.02 0.85 1.93", "Ga 0.00 -2.35 0.00", "Ga -0.97 0.94 -1.94", "As 1.68 3.25 0.76", "As -0.62 3.27 1.74", "As 3.37 0.03 -1.77", "As -3.28 0.19 -2.00", "As -2.29 -3.12 0.00", "As -3.33 0.14 1.99", "As 1.13 -3.13 2.02", "As 1.13 -3.16 -1.99", "As 0.09 0.16 -3.98", "As 0.09 0.16 4.00", "As 3.38 0.05 2.15", "As -0.67 3.41 -2.05"]}, "in_the_perfect_crystal": {"nearest_atoms": "4 Ga at 2.39 Å", "ang_off_its_site": 0.0, "host_atoms_that_moved_over_0.3_bonds": 0, "Lowdin_charge_e": -0.07, "moment_added_to_the_cell_muB": 0.0, "relaxation_volume_from_the_cell's_pressure_ang3": -5.4, "atoms": ["P 0.00 0.00 0.00", "Ga 0.00 -2.39 0.00", "Ga 2.25 0.80 0.00", "Ga -1.12 0.79 -1.95", "Ga -1.13 0.80 1.95", "As -1.15 3.26 -1.99", "As -1.15 3.26 1.99", "As -3.45 0.00 -1.99", "As 1.15 -3.26 1.99", "As 2.30 3.26 0.00", "As 3.45 0.00 1.99", "As -3.45 0.00 1.99", "As 1.15 -3.26 -1.99", "As -2.30 -3.26 0.00", "As 3.45 0.00 -1.99", "As 0.00 0.00 3.99", "As 0.00 0.00 -3.99"]}}, "run_times": ["r²SCAN relaxation of the host alone in the dipole's cell, with a search for lower electronic states, in our DFT code (576 atoms): 49 s on one H100.", "a search of a defect's sites and shapes, with the learned potential PET-MAD, 2 runs (576 atoms): 249 to 307 s each on 16 vCPUs (AMD EPYC, Intel Xeon).", "r²SCAN relaxation of the defect in the dipole's cell, with a search for lower electronic states, in our DFT code, 26 runs (576 atoms): 46 to 181 s each on one H100.", "relaxations with a learned potential, and not DFT, 8 runs (576 atoms): 3 to 8 s each on one shared H100.", "r²SCAN relaxation of the host after the guest has left, in the dipole's cell, with a search for lower electronic states, in our DFT code, 4 runs (576 atoms): 65 to 73 s each on one H100.", "HSE06 single point of the defect in the dipole's cell, with a search for lower electronic states, in our DFT code, 3 runs (576 atoms): 99 to 1,159 s each on one H100.", "HSE06 single point of the host alone in the dipole's cell, with a search for lower electronic states, in our DFT code (576 atoms): 87 s on one H200.", "r²SCAN relaxation of carriers that the clean core traps, in the dipole's cell, with a search for lower electronic states, in our DFT code, 2 runs (576 atoms): 57 to 72 s each on one H200.", "HSE06 single point of carriers that the clean core traps, in the dipole's cell, with a search for lower electronic states, in our DFT code (576 atoms): 92 s on one H200.", "dielectric-dependent r²SCAN hybrid single point of the defect in the dipole's cell, with a search for lower electronic states, in our DFT code (576 atoms): 128 s on one H100.", "dielectric-dependent r²SCAN hybrid single point of the host alone in the dipole's cell, with a search for lower electronic states, in our DFT code (576 atoms): 120 s on one H200.", "r²SCAN relaxation of the host alone in the perfect supercell, with a search for lower electronic states, in our DFT code (576 atoms): 41 s on one H100.", "r²SCAN relaxation of the defect in the perfect supercell, with a search for lower electronic states, in our DFT code, 3 runs (576 atoms): 44 to 58 s each on one H100.", "HSE06 single point of the defect in the perfect supercell, with a search for lower electronic states, in our DFT code (576 atoms): 99 s on one H100.", "HSE06 single point of the host alone in the perfect supercell, with a search for lower electronic states, in our DFT code (576 atoms): 87 s on one H200.", "dielectric-dependent r²SCAN hybrid single point of the defect in the perfect supercell, with a search for lower electronic states, in our DFT code (576 atoms): 128 s on one H100.", "dielectric-dependent r²SCAN hybrid single point of the host alone in the perfect supercell, with a search for lower electronic states, in our DFT code (576 atoms): 114 s on one H200."]}